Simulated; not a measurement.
{"formula": "KGeVS3", "space_group": "P2_1/m", "property": "effective masses", "method": {"name": "r²SCAN without spin–orbit coupling or phonons, as the bare bands' conductivity masses, averaged over each edge's carriers at 300 K", "program": "The DFT code and BoltzTraP2 26.3.1"}, "notes": ["A carrier's mass is the harmonic mean over directions.", "The distance to the next band is the least at one k-point, among the states within 0.1 eV of the edge.", "A density-of-states mass is that of one band with both spins which would hold as many carriers.", "The moments are held in their order, which a real crystal may have lost at 300 K. Another order, even of nearly the same energy, can halve or double a heavy mass.", "Coordinates of k are in the reciprocal axes of the conventional cell.", "The remaining notes are on the crystal's structure and ground state.", "r²SCAN can choose the wrong magnetic order, or give one to a crystal that really has none."], "caution": "Some of these results are doubtful; see the notes after them.", "values": {"electron_mass_mₑ": 4.2, "electron_masses_by_direction_mₑ": {"along b": 2.3, "at 15° from the normal to the ab plane": 4.5, "at 15° from a": 15}, "electron_density_of_states_mass_mₑ": 5.9, "effective_density_of_conduction_states_at_300_K_per_cm3": 3.6e+20, "conduction_bottom_at": "zone-boundary point k = (0.5, 0, −0.5)", "distance_to_the_next_conduction_band_of_its_spin_eV": 0.0, "distance_to_the_conduction_bottom_of_the_other_spin_eV": 0.7, "hole_mass_mₑ": 0.71, "hole_masses_by_direction_mₑ": {"along b": 0.42, "along [101]": 0.56, "at 18° from [10−1]": 17}, "hole_density_of_states_mass_mₑ": 1.2, "effective_density_of_valence_states_at_300_K_per_cm3": 3.2e+19, "valence_top_at": "near k = (0.48, 0.1, −0.48)", "distance_to_the_next_valence_band_of_its_spin_eV": 0.44, "distance_to_the_valence_top_of_the_other_spin_eV": 0.14}, "structure": {"cell": {"a": 7.862, "b": 3.654, "c": 10.405, "beta": 113.61}, "sites": [["K", "2e", 0.1959, 0.25, 0.2499], ["Ge", "2e", 0.1485, 0.25, 0.5637], ["V", "2e", 0.6043, 0.25, 0.1314], ["S", "2e", 0.1546, 0.25, 0.7858], ["S", "2e", 0.6196, 0.25, 0.9135], ["S", "2e", 0.6329, 0.25, 0.3854]], "relaxed_in": "r²SCAN", "starting_structure": "a calculated one from the Open Quantum Materials Database"}, "ground_state": {"method": "r²SCAN", "program": "dft", "energy_above_hull_meV_per_atom": 53, "magnetic_order": "ferromagnetic", "kind_of_order_is_decided_in_this_method": false}, "notes_on_the_results": {"notes": ["The gap of these bands, 0.21 eV, is well under HSE06's, 0.89, but HSE06 can overstate the gaps of such compounds, so either may be the nearer.", "The real crystal may be a metal, without these band edges.", "The remaining notes are on the crystal's structure and ground state.", "The magnetic order is undecided, since the lowest states are too close to rank with confidence.", "Calculated moments can open a gap as narrow as this crystal's in one that is really a metal, as r²SCAN's do in TaSe₂, though a real gap may also be wider."], "on_the_method": {"known_error": "We have no test on magnets or on bands as narrow as its electrons', whose masses depend strongly on the functional, and whose real carriers often hop as small polarons."}}, "run_times": {"this_property": ["r²SCAN single point with band energies, 7 runs (12 atoms, 144 k-points, spin-polarised): from 11 s (bands at 2 k-points) to 79 s (bands at 252 k-points) on 16 vCPUs, summing to 3.4 min.", "BoltzTraP2, band interpolation and Boltzmann transport (12 atoms, 4 bands, 698 irreducible k-points): 25 s on 4 vCPUs (Intel Xeon).", "Together these used 55 vCPU-minutes."]}}